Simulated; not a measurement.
{"formula": "YZr2Zn9", "space_group": "R-3m", "property": "orbital make-up of the electronic states", "method": {"name": "r²SCAN, with Löwdin's projections of the states", "program": "our DFT code", "known_error": "In our tests on 61 crystals, our DFT code and VASP agreed within 0.05 eV on a centre and 1 point on a share nine times in ten, but another choice of orbitals often changes a share by 10 to 60% of itself, and typically moves a centre by 0.1 eV, or by 0.3 for an early metal's d and 0.7 for a metal's p."}, "notes": ["Our DFT code projects the states on free atoms' orbitals, made orthogonal by Löwdin's method, and our own script averages over energy, so counts and shares are approximate.", "A shell's centre is the mean energy of the middle 80% of its filled states, over all its element's atoms, and its marks are the means around their 10% and 90% points. Its count includes its share of the bonds, so a formally empty shell has one too.", "In our tests against measurement (in arXiv:1505.05245 and arXiv:2007.11150), r²SCAN put the d states of Zn and Cd 1.6 to 3.2 eV too high.", "Energies are from the Fermi level, and states are counted down to −17 eV. A shell may have gaps between its marks, so its centre is a mean and needn't be a level. Weight in a distant band can pull a mark far out, and the centre too.", "Densities of states are of both spins, and are converged to about 5%, except beside narrow peaks and in dips. Those at the Fermi level are averaged over about 0.1 eV, so beside a steep edge they take in its tail.", "The rest of the states lies in shells that aren't named, such as most elements' outer s, or in no orbital, as between the atoms. Most metals' empty p shells aren't projected on, so their neighbours' counts and shares take in part of that weight.", "The d shell of Y is wide enough to take in part of the neighbours' states, so its weight in the filled states and at the Fermi level can be too high.", "The remaining notes are on the crystal's structure and ground state.", "r²SCAN can give a metal moments that are too large, or that the real one lacks, and can choose the wrong order."], "values": {"filled_shells": {"Y 4d": {"electrons_per_atom": 2.8, "centre_eV": -2.13, "lower_mark_eV": -6.8, "upper_mark_eV": -0.3}, "Zr 4d": {"electrons_per_atom": 3.6, "centre_eV": -1.58, "lower_mark_eV": -5.2, "upper_mark_eV": -0.3}, "Zn 3d": {"electrons_per_atom": 10.0, "centre_eV": -7.51, "lower_mark_eV": -8.2, "upper_mark_eV": -7.0}}, "states_at_the_fermi_level_per_eV_per_atom": 0.43, "mean_states_per_eV_per_atom_in_ranges_from_the_fermi_level": {"−1.5 to 0 eV": 0.55, "−0.3 to 0 eV": 0.43, "0 to 0.3 eV": 0.41, "0 to 1.5 eV": 0.33}, "shares_at_the_fermi_level_percent": {"Zr 4d": 45, "Y 4d": 16, "Zn 3d": 2, "the rest": 38}, "states_at_the_fermi_level_per_eV_per_atom_of_its_element": {"Y 4d": 0.81, "Zr 4d": 1.14, "Zn 3d": 0.012}}, "structure": {"cell": {"a": 5.239, "c": 24.998}, "sites": [["Y", "3a", 0, 0, 0], ["Zr", "6c", 0, 0, 0.1448], ["Zn", "3b", 0, 0, 0.5], ["Zn", "6c", 0, 0, 0.3352], ["Zn", "18h", 0.1633, 0.8367, 0.2488]], "relaxed_in": "r²SCAN", "starting_structure": "a calculated one from the Alexandria database"}, "ground_state": {"method": "r²SCAN", "program": "our DFT code", "energy_above_hull_meV_per_atom": 0, "magnetic_order": "ferromagnetic"}, "notes_on_the_results": {"notes": ["Within 1.5 eV of the Fermi level the density of states, per eV and atom and averaged over about 0.1 eV, is highest (0.72) at −0.85 eV. It stays above half of that from −2.03 to +0.68 eV, which reaches beyond those 1.5 eV. Within 1.5 eV of the Fermi level it is lowest (0.18) at +0.95 eV."]}, "run_times": {"this_property": ["Our DFT code, r²SCAN single point with density of states (12 atoms, 8×8×8 k-mesh, 15×15×15 k-mesh for the density of states, spin-polarised): 97 s on 16 vCPUs (AMD EPYC)."]}}